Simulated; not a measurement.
{"formula": "SrCu5Au7", "space_group": "Imm2", "property": "band gap", "method": {"name": "HSE06, without phonons or spin–orbit coupling", "program": "dft", "known_error": "In our tests HSE06 closed several narrow gaps, of up to 0.3 eV, and an optical one of 0.75 eV. A zero can also be false where the real crystal has a lower symmetry."}, "values": {"band_gap_eV": 0.0, "band_gap_with_spin_orbit_eV": null}, "structure": {"cell": {"a": 5.231, "b": 9.048, "c": 9.079}, "sites": [["Sr", "2a", 0, 0, 0], ["Cu", "2b", 0, 0.5, 0.2622], ["Cu", "8e", 0.2486, 0.255, 0.2466], ["Au", "2a", 0, 0, 0.3437], ["Au", "2a", 0, 0, 0.6622], ["Au", "2b", 0, 0.5, 0.7227], ["Au", "4d", 0, 0.2885, 0.4922], ["Au", "4d", 0, 0.3441, 0.0019]], "relaxed_in": "r²SCAN", "starting_structure": "a calculated one from the Alexandria database"}, "ground_state": {"method": "r²SCAN", "program": "dft", "energy_above_hull_meV_per_atom": 26, "band_gap_eV": 0.0, "band_gap_with_spin_orbit_eV": 0.0, "magnetic_order": "none"}, "notes_on_the_results": {"notes": ["HSE06 with spin–orbit coupling wasn't run, since so plain a metal would have no gap with it either."]}, "run_times": {"this_property": ["HSE06 single point with band energies (13 atoms, 75 k-points, bands at 10 k-points): 38 s on 16 vCPUs (AMD EPYC)."]}}